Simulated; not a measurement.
{"step": "HCOOH* → HCO* + OH*", "covered_by": "Cl*, 6 in the cell, or 6.0 a nm²", "face": "Rh(111)", "about": "Part of a network of reactions for the thermal atomic layer deposition of Rh on itself. The slab was cut from the crystal at rev-vdW-DF2's lattice (a = 3.811 Å), and is 6.6 Å thick, with its lowest 50% of atoms held. In rev-vdW-DF2's tests of this slab with Cl, CO and an adatom, a finer k-mesh than the energies' moved an energy of adsorption by up to 0.01 eV (0.6%), a wider cell (where the site was the same) by 0.04 eV (2.1%), and more held layers by 0.06 eV (3.0%), where the percentages are of those energies' mean size. The clean slab has no moment in rev-vdW-DF2, but r²SCAN+rVV10 has a magnetic state that is 3 meV an atom lower, which isn't used.", "method": "Plane-wave PAW DFT in our DFT code. rev-vdW-DF2 made the structures and vibrations, from starts that learned potentials proposed, and r²SCAN+rVV10, optB88-vdW and RPBE are single points on those structures. optB88-vdW is close kin to rev-vdW-DF2, so their agreement shows little. RPBE has no dispersion, so it binds large fragments too weakly, to the slab and to each other. A star marks what is adsorbed. Energies are electronic, with no zero-point energy unless they say so. PET-MAD ran with D3 dispersion. The slab is Rh64, with its lowest 32 atoms held, in a cell of 1.01 nm² by 25 Å, with a dipole correction. Its k-mesh is 2×2 shifted for structures and 3×3 shifted for energies, which are extrapolated from a Gaussian smearing of 0.2 eV. Each energy had a search for lower electronic states. rev-vdW-DF2's also tested for a magnet, and the other methods have spin only where it found one. In a bond or a structure the slab's atoms are marked (s) and the layer's (l), and z is from the slab's highest atom under the layer alone. Atoms count as bonded within 1.22 times the sum of their covalent radii plus 0.1 Å, and hollows of different stacking aren't told apart. Wavenumbers are with the slab held still, so by the reduced mass the stretch of a bond to one of its atoms is too low, by up to about half where that atom is much the lighter. The layer is held still too, so the stretch of a heavy atom's bond to one of its light atoms can be several times too low. The layer's copies are spectators, and whatever the equation names is added to them. Every structure has that same count, which stay whole on the slab but are arranged anew, and its energy is taken against the layer alone, as its own search arranged it, which needn't be the lowest way. What is added can squeeze the spectators into the rest of a small cell, which can cost more than on a wide face at this coverage. Only a metal atom that is added, bare or in a complex, may bond to spectators, and not if one of its ligands is their like. Any other bond to one counts as another species, and so as another step. Whether such a layer would form, or last at a process's temperature, isn't tested here. Each reactant and product is at its lowest found, in a cell of its own with the whole layer.", "the_layer_alone_in_rev-vdW-DF2": {"copies_by_their_bonds": {"Cl to 3 Rh": 4, "Cl to 2 Rh": 2}}, "search": "The learned potential PET-MAD began 18 scans and 40 guesses with the bonds half made, tried tops in 64 further arrangements of the spectators, and refined the lowest. DFT tried 3 of its lowest paths, and a lower one may exist. Moves between sites, of the spectators too, are taken to be faster than the step.", "known_errors": ["Against 15 barriers of small molecules on Ru, Rh, Ir and NiAl, derived from measurements (three are those of functionals that match molecular beams, one of them RPBE), the mean absolute error was 0.41 eV (46% of the mean size) in rev-vdW-DF2, 0.50 (55%) in r²SCAN+rVV10, 0.35 (39%) in optB88-vdW and 0.16 (18%) in RPBE. On average rev-vdW-DF2 put the 7 from the gas 0.56 eV (77%) too low, the 5 splittings on the surface 0.29 eV (31%) too low and the 3 recombinations 0.28 eV (22%) too high. In rev-vdW-DF2, 29 differences between them of over 0.2 eV (0.87 on average) were 58% off, and 86% had the right sign. So rev-vdW-DF2 missed our pass mark (0.2 eV and 25%, with differences under 50% off and 85% right in sign). RPBE met it. Trends between faces are barely tested. No measured case had a halogen, a precursor or a large ligand, or was on Mo or a silicide.", "That check is of clean faces. Among spectators only two values were checked, water's binding among O on Ru and CO's barrier to burning among O on Rh (with 0.44 of a layer, against the measured 0.5), and the mean absolute error was 0.18 eV (20% of the mean size) in rev-vdW-DF2, 0.33 (37%) in r²SCAN+rVV10, 0.18 (21%) in optB88-vdW and 0.27 (30%) in RPBE. These are too few for a pass.", "A lower arrangement may exist. A fragment that is no step's reactant has seldom had such a start.", "Of 161 random states and tops on covered faces, a search twice as long from another seed found one lower by over 0.1 eV for 29 (18%), by 1.12 eV at most, and only a higher one for 25. It found one for 1 of the 2 that had none.", "In 14 random cases with no spin in the narrower cells, VASP's r²SCAN+rVV10 gave the saddles' heights over their two ends within 0.008 eV of this program's on average (1.0% of their mean size), and 0.04 eV at worst."], "outcome": "The top is a saddle that was converged on DFT's forces, with a negative curvature along its mode. DFT relaxations from its two sides gave the structures before and after it. Those could stop at 0.05 eV/Å, so either may be a shelf and no true minimum.", "top_above_the_reactants_eV": {"covered": {"rev-vdW-DF2": 1.14, "r²SCAN+rVV10": 1.2, "optB88-vdW": 1.1, "RPBE": 1.41, "range": "0.31 eV, 26% of their mean size (0.10 eV without RPBE)"}, "clean": {"rev-vdW-DF2": 0.52, "r²SCAN+rVV10": 0.45, "optB88-vdW": 0.5, "RPBE": 0.79}}, "top_above_the_free_molecule_eV": {"covered": {"rev-vdW-DF2": 0.45, "r²SCAN+rVV10": 0.27, "optB88-vdW": 0.32, "RPBE": 1.53, "range": "1.26 eV, 196% of their mean size (0.18 eV without RPBE)", "signs": "agree"}, "clean": {"rev-vdW-DF2": -0.22, "r²SCAN+rVV10": -0.48, "optB88-vdW": -0.27, "RPBE": 0.71}}, "top_above_the_products_eV": {"covered": {"rev-vdW-DF2": 0.59, "r²SCAN+rVV10": 0.68, "optB88-vdW": 0.55, "RPBE": 0.6, "range": "0.13 eV, 21% of their mean size (0.13 eV without RPBE)"}, "clean": {"rev-vdW-DF2": 0.56, "r²SCAN+rVV10": 0.67, "optB88-vdW": 0.5, "RPBE": 0.4}}, "reaction_energy_eV": {"covered": {"rev-vdW-DF2": 0.55, "r²SCAN+rVV10": 0.52, "optB88-vdW": 0.55, "RPBE": 0.81, "range": "0.29 eV, 48% of their mean size (0.03 eV without RPBE)", "signs": "agree"}, "clean": {"rev-vdW-DF2": -0.04, "r²SCAN+rVV10": -0.22, "optB88-vdW": 0.0, "RPBE": 0.39}}, "rise_of_the_top_from_the_clean_face_eV": {"rev-vdW-DF2": 0.66, "r²SCAN+rVV10": 0.75, "optB88-vdW": 0.59, "RPBE": 0.82, "range": "0.23 eV, 33% of their mean size (0.16 eV without RPBE)", "signs": "agree"}, "rates": {"about": "By transition-state theory, at kT/h over the highest in free energy of the top and the two sides, with no tunnelling, diffusion or count of equivalent paths. Where two fragments meet, a constant is per site, and is to be multiplied by both coverages. The adsorbate's atoms vibrate harmonically on a rigid slab, with imaginary modes and those under 50 cm⁻¹ raised to that, which understates the entropy of what is loosely bound. They leave out the layer's own vibrations and the entropy of its arrangements.", "°C": [200, 300, 400], "forward": {"rev-vdW-DF2_zero_point_change_to_the_top_eV": -0.08, "rev-vdW-DF2_prefactor_over_the_top_at_300_°C_per_s": "1.0e+12", "log10_rate_constant_per_s": {"rev-vdW-DF2": [0.7, 2.7, 4.1], "r²SCAN+rVV10": [0.1, 2.2, 3.7], "optB88-vdW": [1.1, 3.1, 4.4], "RPBE": [-2.2, 0.3, 2.1], "range": [3.3, 2.8, 2.3], "range_without_RPBE": [1.0, 0.9, 0.7]}}, "backward": {"rev-vdW-DF2_zero_point_change_to_the_top_eV": -0.01, "rev-vdW-DF2_prefactor_over_the_top_at_300_°C_per_s": "8.4e+12", "log10_rate_constant_per_s": {"rev-vdW-DF2": [6.7, 7.8, 8.6], "r²SCAN+rVV10": [5.8, 7.1, 7.9], "optB88-vdW": [7.1, 8.2, 8.9], "RPBE": [6.7, 7.8, 8.6], "range": [1.3, 1.1, 1.0], "range_without_RPBE": [1.3, 1.1, 1.0]}}, "from_the_gas": {"about": "Of an ideal gas that is trapped at every collision, and then either leaves or takes this step, on 15 sites a nm². It assumes a free way to where the path begins, which may be a ready hole in the layer, so the real chance may be orders of magnitude lower.", "collisions_per_site_and_s_at_10_Pa": [12000.0, 11000.0, 10000.0], "log10_chance_per_collision_if_the_way_in_is_free": {"rev-vdW-DF2": [-9.3, -8.4, -7.8], "r²SCAN+rVV10": [-7.4, -6.9, -6.4], "optB88-vdW": [-8.0, -7.3, -6.8], "RPBE": [-20.8, -17.9, -15.9], "range": [13.4, 11.0, 9.5], "range_without_RPBE": [1.9, 1.5, 1.4]}}}, "in_rev-vdW-DF2": {"apart": {"HCOOH*": "O to 1 Rh", "HCO*": "C to 3 Rh; O to 1 Rh", "OH*": "O to 2 Rh"}, "along_the_path": {"before": {"eV_against_the_top_on_the_structures_mesh": -0.28, "parting_C2–O4_Å": 1.48, "bonded": "O to 1 Rh (×2); C to 1 Rh"}, "top": {"eV_against_the_top_on_the_structures_mesh": 0.0, "parting_C2–O4_Å": 2.1, "bonded": "O to 1 Rh (×2); C to 1 Rh"}, "after": {"eV_against_the_top_on_the_structures_mesh": -0.02, "parting_C2–O4_Å": 2.54, "bonded": "O to 1 Rh (×2); C to 1 Rh"}}, "at_the_top": {"bonds_to_the_slab_Å": {"O1–Rh(s)": [2.13], "C2–Rh(s)": [2.0], "O4–Rh(s)": [2.01]}, "own_bonds_Å": {"O1–C2": 1.25, "C2–H3": 1.11, "O4–H5": 0.98}, "bader_charge_e": -0.5, "bader_charges_e": {"O1": -1.04, "C2": 0.8, "H3": 0.13, "O4": -0.93, "H5": 0.54}, "work_function_eV": {"the_layer_alone": 5.45, "with_it": 5.63}, "wavenumbers_cm-1": "188i 137 162 211 341 351 433 522 555 799 822 1127 1413 2931 3569", "to_the_nearest_spectators_Å": ["H5–Cl(l) 2.71", "O1–Cl(l) 3.10", "O1–Cl(l) 3.21"], "structure_Å": "O1 0.00 0.00 2.03; C2 -0.34 -1.20 1.90; H3 -0.67 -1.79 2.77; O4 1.56 -2.11 1.98; H5 2.09 -1.41 2.42; Rh(s) 0.39 0.49 0.00; Rh(s) -0.89 -1.81 0.09; Rh(s) 1.74 -1.89 -0.01; Cl(l) 4.46 -0.23 1.85; Cl(l) -2.38 1.98 1.82; Cl(l) 1.76 2.68 2.28"}}, "notes": ["In RPBE the reactant lies above the free molecule at this structure, so barriers and rates from that state mean little there."], "doubts": ["Some of these results are doubtful; see the notes after them."], "notes_on_the_results": {"doubts": ["In rev-vdW-DF2 1 of 5 starts of HCOOH* on the clean face didn't stay as they were. The lowest of those became COOH* + H*, 0.43 eV below the given state, which may be short-lived.", "In rev-vdW-DF2 1 of 3 starts of HCO* on the clean face didn't stay as they were. The lowest of those became CO* + H*, 1.05 eV below the given state, which may be short-lived."]}, "run_times": ["a search for a fragment's layers with the learned potential PET-MAD (80 atoms): 1,320 s on 16 vCPUs (AMD EPYC).", "anneals by molecular dynamics, and relaxations with a learned potential, and not DFT (70 atoms): 82 s on one shared H100.", "relaxations with a learned potential, and not DFT (70 atoms): 1 s on one shared H100.", "rev-vdW-DF2 relaxation of a slab in our DFT code, 4 runs (70 atoms): 43 to 54 s each on 16 vCPUs (AMD EPYC).", "rev-vdW-DF2 single point on a slab in our DFT code, with a search for lower electronic states, 4 runs (70 to 75 atoms): 23 to 1,098 s each on 16 vCPUs (AMD EPYC, Intel Xeon).", "a search for a fragment's poses with the learned potential PET-MAD (69 atoms): 564 s on 16 vCPUs (AMD EPYC).", "a search for a step's saddles with the learned potential PET-MAD, 2 runs (69 to 75 atoms): 431 to 2,087 s each on 16 vCPUs (AMD EPYC, Intel Xeon).", "a search for a fragment's poses among spectators with the learned potential PET-MAD (75 atoms): 497 s on 16 vCPUs (AMD EPYC).", "rev-vdW-DF2 search for a saddle and its ends in our DFT code, with the learned potential PET-MAD choosing the steps (75 atoms): 2,423 s on 16 vCPUs (Intel Xeon).", "r²SCAN+rVV10 single point on a slab in our DFT code, with a search for lower electronic states, 2 runs (70 to 75 atoms): 138 to 191 s each on 16 vCPUs (AMD EPYC).", "optB88-vdW single point on a slab in our DFT code, with a search for lower electronic states, 2 runs (70 to 75 atoms): 42 to 102 s each on 16 vCPUs (AMD EPYC, Intel Xeon).", "RPBE single point on a slab in our DFT code, with a search for lower electronic states, 2 runs (70 to 75 atoms): 34 to 104 s each on 16 vCPUs (AMD EPYC, Intel Xeon).", "rev-vdW-DF2 force constants of an adsorbate by finite differences in our DFT code (75 atoms): 866 s on 16 vCPUs (Intel Xeon)."]}